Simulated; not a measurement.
{"formula": "Na2CrSnBr6", "space_group": "P1", "property": "band gap", "method": {"name": "HSE06, without phonons or spin–orbit coupling, but for the values that name the coupling", "program": "dft", "known_error": "In our tests on 44 magnetic insulators of 3d metals, HSE06 missed the measured gap, mostly an edge of absorption, by 0.7 eV on average, and was usually too wide."}, "notes": ["Whether the gap is direct is judged in the zone of the magnetic cell, which is twice as large as the crystal's primitive cell and folds its bands.", "That is with the moments along c, and is only an estimate, since a magnet's band edges may be other states in the two methods.", "The remaining notes are on the crystal's structure and ground state.", "r²SCAN+U+rVV10 can choose the wrong magnetic order, or give one to a crystal that really has none.", "With a U, an order of the d orbitals can distort a crystal far more than it really does."], "caution": "The crystal's structure or ground state is in some doubt; see the notes after the results.", "values": {"band_gap_eV": 2.29, "gap_type": "direct", "least_direct_gap_eV": 2.29, "band_gap_with_spin_orbit_eV": 2.28, "sizes_of_the_largest_moments_within_atomic_spheres_μB": {"Cr": 3.59}}, "structure": {"cell": {"a": 7.059, "b": 7.149, "c": 7.578, "alpha": 62.68, "beta": 89.89, "gamma": 62.63}, "sites": [["Na", "1a", 0, 0, 0], ["Na", "1a", 0.4963, 0.004, 0.4775], ["Cr", "1a", 0.695, 0.6065, 0.062], ["Sn", "1a", 0.1941, 0.601, 0.5744], ["Br", "1a", 0.072, 0.1282, 0.2929], ["Br", "1a", 0.3023, 0.1044, 0.791], ["Br", "1a", 0.4355, 0.4946, 0.2707], ["Br", "1a", 0.602, 0.4872, 0.8123], ["Br", "1a", 0.7835, 0.7593, 0.2821], ["Br", "1a", 0.8998, 0.7794, 0.8085]], "relaxed_in": "r²SCAN+U+rVV10 (U = 1 eV on Cr)", "starting_structure": "a calculated one from the Alexandria database"}, "ground_state": {"method": "r²SCAN+U+rVV10", "program": "dft", "energy_above_hull_meV_per_atom": 55, "band_gap_eV": 1.0, "band_gap_with_spin_orbit_eV": 0.99, "magnetic_order": "antiferromagnetic", "kind_of_order_is_decided_in_this_method": false}, "notes_on_the_results": {"notes": ["The gap with spin–orbit coupling is HSE06's, less the 0.01 eV that the coupling takes from the gap in r²SCAN+U+rVV10 on this structure.", "The remaining notes are on the crystal's structure and ground state.", "The crystal's relaxation began in space group R3 with 10 atoms in the primitive cell, and didn't keep that symmetry.", "The magnetic order is undecided, since the lowest states are too close to rank with confidence. The spins lie 7.1 Å or more apart and hardly couple, so they would be paramagnetic at all but the lowest temperatures.", "The gap depends on the order: in r²SCAN+U+rVV10 and on the same k-points, another state, with a net moment of 4.0 μB per formula unit, has a gap that is 0.43 eV narrower."]}, "run_times": {"this_property": ["HSE06 single point with band energies (20 atoms, 18 k-points, bands at 6 k-points, spin-polarised): 55 s on 32 vCPUs (Intel Xeon)."]}}